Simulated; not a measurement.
{"property": "binding of a point defect to a dislocation", "host": "Ge", "host_structure": "diamond-cubic", "dislocation": "30° Shockley partial", "burgers_vector": "1/6⟨112⟩, 2.32 Å long", "line": "⟨110⟩", "glide_plane": "{111}", "form": "glide set, with its core atoms paired along the line", "defect": "B in place of Ge", "series": ["Substitutes for Ge, and its vacancy, at the 30° Shockley partial in Ge, by defect", "B in place of Ge at the dislocations of Ge, by dislocation", "Substitutional B at the 30° Shockley partial in diamond-cubic elements, by host"], "definition": "The defect's energy in the perfect crystal less that at its best place found at the core, each over the same cell without it, so that a positive value means attraction. The defect is defined by the atoms added and removed, and may take any shape. The main value has the Fermi level at the middle of each method's own gap, and on each side the charge that HSE06 makes stable there, among those found. The cores' own bands keep their filling.", "cell": "A periodic cell of 576 atoms, 16.1 Å long along the line, has two straight dislocations of opposite sign, joined by a ribbon of intrinsic stacking fault. Each lies 19 Å from the nearest other, and the cell was strained to cancel its mean stress, except along the line. One dislocation takes the defect.", "method": "Plane-wave PAW DFT in our DFT code, at 0 K, with no vibrations or spin–orbit coupling. Every run has a cutoff of 330 eV (the middle of its fade, and below the program's default for many elements), with our DFT code's larger frozen core for Ge, and Gaussian smearing of 0.01 eV. r²SCAN relaxed the structures, at its own lattice. The values in HSE06 and a dielectric-dependent r²SCAN hybrid (5.6% exact exchange, which is 1/ε∞ in r²SCAN) are single points on those. Each supercell's energy follows our DFT code's search for lower electronic states, magnetic ones included. The reference is a perfect supercell of 576 atoms with the same length along the line. Forces are under 0.02 eV/Å, at the k-point (¼, ¼, ¼). Charged cells have Kumagai and Oba's correction, with r²SCAN's static permittivity (a mean of 17.7), and the two cells are aligned by the potential at the atoms farthest from the cores. A charge counts only where our own test finds its carriers bound to the defect, and not spread through the cell or along a core. A carrier that only a hybrid's own relaxation would trap is missed.", "search": "At the core the learned potential PET-MAD made 79 relaxations, from unlike sites and from random leaps. At each charge of the main search another learned potential relaxed 59 starts. DFT relaxed 11 structures: the lowest of those and some sites picked for their strain or bonding, and at other charges its own lowest and some with a bond opened. The perfect crystal was searched likewise, with 3 in DFT.", "known_errors": "This kind of calculation missed its small check against measurements. In Si, r²SCAN binds neutral O 44% and neutral B 90% more strongly than measured, and neutral Au 53% more weakly, though measurements average over sites. A weaker check of sites, mostly against images of nitride alloys, passed with 9 of 10: in eight cases in GaN, AlN and diamond (four from one experiment) r²SCAN puts the solute on the observed side of the core, as its size alone would, and in GaN it picks the dislocation that gathers more Al, but not the one that gathers more Mg. Binding energies in other hosts, and the charge levels, are unchecked. In 15 repeats, a cell with 1.8 times the atoms changed r²SCAN's binding by 0.025 eV (3%) on average, and by up to 0.08 eV (20%) for a charged dopant in GaAs. In 5, a longer line changed it by 0.016 eV (1%) on average. In 29 random cases, two searches from different seeds, one twice as wide and neither with exchanges of atoms, gave main values within 0.05 eV in 25. For a vacancy and an interstitial in SiC they differed by 0.6 and 0.7 eV (19 and 66%). In 6 cases the energy at some charge differed by over 0.1 eV, so the other charges and the levels are less sure. On 67 bindings in 14 semiconductors, r²SCAN in VASP differed by 0.024 eV (2%) on average, and at most by 0.18 eV (43%), for Cu in InP. That leaves out five in which VASP ended in another spin state, and those in which it gave no value. In 58 tests of r²SCAN, PBEsol and RPBE on small cells, these settings gave forces within 0.5% of those at 600 eV with the default cores.", "doubts": ["Some of these results are doubtful; see the notes after them."], "charge": {"at_the_core": -1, "in_the_perfect_crystal": -1}, "binding_energy_eV": {"r²SCAN": 0.24, "HSE06": 0.25, "dielectric-dependent r²SCAN hybrid": 0.25}, "agreement": "All find attraction. They span 0.01 eV, or 4% of their mean size.", "by_charge": {"+1": {"r²SCAN at the core": "leaves holes in a band", "r²SCAN in the perfect crystal": "leaves holes in a band"}, "0": {"r²SCAN at the core": "leaves holes in a band", "r²SCAN in the perfect crystal": "leaves holes in a band"}, "−1": {"r²SCAN at the core": "4 Ge at 2.09–2.15 Å, 0.0 μB", "r²SCAN in the perfect crystal": "4 Ge at 2.15 Å, 0.0 μB", "binding_eV": {"r²SCAN": 0.24, "HSE06": 0.25}}}, "charge_levels": {"about": "Transitions between the charges that count, in eV above the perfect crystal's valence edge, so with no shallow, hydrogen-like ones. HSE06 has only the charges that r²SCAN makes stable in or near its gap, at the core or in the crystal. The core's are given only within the window in which the clean core stays neutral, as judged by the clean array's bands and by opening a bond to trap two carriers.", "r²SCAN": {"crystal's_gap": 0.34, "in_the_perfect_crystal": "none found", "window": [0.09, 0.23], "at_the_core": "none found", "binding_eV_with_the_Fermi_level_at_the_window's_ends": [0.24, 0.24]}, "HSE06": {"crystal's_gap": 0.77, "in_the_perfect_crystal": "none found", "window": [0.11, 0.61], "at_the_core": "none found", "binding_eV_with_the_Fermi_level_at_the_window's_ends": [0.25, 0.25]}}, "by_place": {"about": "r²SCAN's binding at each unlike place that it relaxed, with the charge −1 there and in the perfect crystal.", "columns": ["x from the core's middle (Å)", "y", "the clean site's volume (% over the crystal's)", "nearest atoms", "binding (eV)"], "rows": [[-1.1, 4.2, -4.8, "4 Ge at 2.09–2.15 Å", 0.24], [2.4, 4.1, -2.8, "4 Ge at 2.11–2.18 Å", 0.15], [0.1, 3.3, -0.2, "4 Ge at 2.13–2.14 Å", 0.11], [11.2, -9.2, 0.1, "4 Ge at 2.15–2.16 Å", -0.01, "between the dislocations"], [0.1, 1.0, 1.7, "4 Ge at 2.09–2.25 Å", -0.16], [-1.9, 0.0, 8.5, "4 Ge at 2.17–2.18 Å", -0.27]]}, "structures_in_r²SCAN": {"about": "Of the main states. Atoms are given in Å from the guest, with z along the line, and at the core y normal to {111}. The crystal's nearest neighbours are 2.46 Å apart. A Löwdin charge depends on its basis, and suits only a comparison of the two places.", "clean_core": {"period_ang": 8.03, "in_8.03_ang_of_line": {"rings_of_3_4_5_or_7_atoms": {"5": 3}, "atoms_without_their_four_usual_neighbours": {}}, "shortest_and_longest_bonds_ang": {"Ge–Ge": [2.41, 2.57]}, "least_and_greatest_bond_angle_deg": [90, 126]}, "at_the_core": {"ang_from_the_core's_middle": 4.3, "side": "the extra half-plane's (compressed)", "clean_site's_Voronoi_volume_percent_over_the_crystal's": -4.8, "clean_site's_neighbours": {"Ge": 4}, "electron's_potential_energy_at_the_clean_site_over_the_far_atoms'_eV": 0.17, "nearest_atoms": "4 Ge at 2.09–2.15 Å", "ang_off_its_site": 0.02, "host_atoms_that_moved_over_0.3_bonds": 0, "Lowdin_charge_e": -0.6, "moment_added_to_the_cell_muB": 0.0, "charge_correction_eV": 0.04, "atoms": ["B 0.00 0.00 0.00", "Ge -0.01 2.09 -0.01", "Ge 1.05 -0.76 1.66", "Ge -1.95 -0.85 0.14", "Ge 1.01 -0.75 -1.74", "Ge 1.20 -3.18 1.21", "Ge 1.12 -3.17 -1.33", "Ge -3.32 -0.17 -1.80", "Ge -1.11 3.07 -1.97", "Ge 2.26 3.08 -0.13", "Ge -1.11 3.08 1.98", "Ge 3.41 -0.10 1.75", "Ge 0.07 -0.18 3.91", "Ge -3.32 -0.17 2.11", "Ge 0.07 -0.17 -3.95", "Ge -2.15 -3.35 0.30", "Ge 3.37 -0.10 -2.16"]}, "in_the_perfect_crystal": {"nearest_atoms": "4 Ge at 2.15 Å", "ang_off_its_site": 0.0, "host_atoms_that_moved_over_0.3_bonds": 0, "Lowdin_charge_e": -0.58, "moment_added_to_the_cell_muB": 0.0, "charge_correction_eV": 0.04, "atoms": ["B 0.00 0.00 0.00", "Ge 0.00 2.15 0.00", "Ge -2.03 -0.72 0.00", "Ge 1.01 -0.72 1.76", "Ge 1.01 -0.72 -1.76", "Ge -1.12 3.21 -1.95", "Ge -3.40 -0.01 -1.95", "Ge -1.12 3.21 1.95", "Ge -3.40 -0.01 1.95", "Ge 2.25 3.21 0.00", "Ge -2.28 -3.19 0.00", "Ge 3.39 -0.01 -1.97", "Ge 3.39 -0.01 1.97", "Ge 1.14 -3.19 1.97", "Ge 1.14 -3.19 -1.97", "Ge 0.01 -0.01 3.93", "Ge 0.01 -0.01 -3.93"]}}, "notes_on_the_results": {"doubts": ["Our DFT code warned of gap_may_close in HSE06 and the dielectric-dependent r²SCAN hybrid."]}, "run_times": ["r²SCAN relaxation of the host alone in the dipole's cell, with a search for lower electronic states, in our DFT code (576 atoms): 397 s on 32 vCPUs (AMD EPYC).", "a search of a defect's sites and shapes, with the learned potential PET-MAD, 2 runs (576 atoms): 164 to 287 s each on 16 vCPUs (AMD EPYC).", "r²SCAN relaxation of the defect in the dipole's cell, with a search for lower electronic states, in our DFT code, 11 runs (576 atoms): 369 to 839 s each on 32 vCPUs (AMD EPYC).", "relaxations with a learned potential, and not DFT, 6 runs (576 atoms): 4 to 16 s each on one shared H100.", "HSE06 single point of the defect in the dipole's cell, with a search for lower electronic states, in our DFT code (576 atoms): 44 s on one H200.", "HSE06 single point of the host alone in the dipole's cell, with a search for lower electronic states, in our DFT code (576 atoms): 48 s on one H200.", "r²SCAN relaxation of carriers that the clean core traps, in the dipole's cell, with a search for lower electronic states, in our DFT code, 2 runs (576 atoms): 408 to 462 s each on 32 vCPUs (AMD EPYC).", "dielectric-dependent r²SCAN hybrid single point of the defect in the dipole's cell, with a search for lower electronic states, in our DFT code (576 atoms): 66 s on one H100.", "dielectric-dependent r²SCAN hybrid single point of the host alone in the dipole's cell, with a search for lower electronic states, in our DFT code (576 atoms): 66 s on one H200.", "r²SCAN relaxation of the host alone in the perfect supercell, with a search for lower electronic states, in our DFT code (576 atoms): 359 s on 32 vCPUs (AMD EPYC).", "r²SCAN relaxation of the defect in the perfect supercell, with a search for lower electronic states, in our DFT code, 3 runs (576 atoms): 363 to 486 s each on 32 vCPUs (AMD EPYC).", "HSE06 single point of the defect in the perfect supercell, with a search for lower electronic states, in our DFT code (576 atoms): 48 s on one H200.", "HSE06 single point of the host alone in the perfect supercell, with a search for lower electronic states, in our DFT code (576 atoms): 46 s on one H200.", "dielectric-dependent r²SCAN hybrid single point of the defect in the perfect supercell, with a search for lower electronic states, in our DFT code (576 atoms): 58 s on one H200.", "dielectric-dependent r²SCAN hybrid single point of the host alone in the perfect supercell, with a search for lower electronic states, in our DFT code (576 atoms): 62 s on one H200."]}